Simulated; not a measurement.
{"formula": "CoZnIn", "space_group": "Pmmm", "property": "electric field gradients and quadrupole couplings", "method": {"name": "r²SCAN", "program": "dft", "known_error": "In our tests on 74 crystals, none a known magnet or with a U, 83 quadrupole couplings lay typically 10% from the measured ones, but small ones can be far off, and in four salts with nearly degenerate d orbitals Fe's Mössbauer splittings were mostly 1.6 to 3 times too large."}, "notes": ["The gradients are for atoms at rest. Vzz is the tensor's principal value of largest size. A coupling is the size of eQVzz/h, for the isotope's tabulated quadrupole moment Q (Stone, IAEA, INDC(NDS)-0833, 2021).", "Spin–orbit coupling is left out, which can move the gradients at and beside In. In our tests it moved some heavy elements' by next to nothing, and Bi's in Bi₂Se₃ by over half.", "The gradients are those of the magnetic state, whose order, uneven filling of the orbitals or slight distortion can give a site a gradient or an asymmetry that the structure's symmetry forbids. Where it makes a site's atoms differ, the largest is given. An NQR line leaves out the hyperfine field of that order, which would split it.", "The remaining notes are on the crystal's structure and ground state.", "r²SCAN puts the magnetic metals Cr, Fe and Co too low in energy beside many of their compounds, so one that has been made can seem unstable, most of all where that element is among its competing phases.", "r²SCAN can give a metal moments that are too large, or that the real one lacks, and can choose the wrong order."], "caution": "Some of these results are doubtful; see the notes after them.", "structure": {"cell": {"a": 2.822, "b": 4.129, "c": 4.383}, "sites": [["Co", "1a", 0, 0, 0], ["Zn", "1f", 0.5, 0.5, 0], ["In", "1d", 0.5, 0, 0.5]], "relaxed_in": "r²SCAN", "starting_structure": "a calculated one from the Alexandria database"}, "values": {"sites": {"Co": {"Vzz_1e21_V_per_m2": 4.24, "asymmetry": 0.84, "isotope": "59Co", "quadrupole_coupling_size_MHz": 43.1, "highest_NQR_line_MHz": 8.53}, "Zn": {"Vzz_1e21_V_per_m2": 9.51, "asymmetry": 0.56, "isotope": "67Zn", "quadrupole_coupling_size_MHz": 28.0, "highest_NQR_line_MHz": 7.98}, "In": {"Vzz_1e21_V_per_m2": 25.3, "asymmetry": 0.6, "Vzz_axis": "along b", "isotope": "115In", "quadrupole_coupling_size_MHz": 472, "highest_NQR_line_MHz": 76.3}}}, "ground_state": {"method": "r²SCAN", "program": "dft", "energy_above_hull_meV_per_atom": 90, "magnetic_order": "antiferromagnetic"}, "notes_on_the_results": {"notes": ["By Löwdin's projections, In's p orbital along the axis of Vzz holds 0.70 electrons, and the two across it 0.90 each on average. These counts move charge from anions to cations, so they compare only between sites with like neighbours, and to about 0.03 electron. In our tests an imbalance of under 0.2 electron followed the gradient poorly.", "At Co and Zn, a coarser mesh of k-points may change the gradient by up to a quarter, or by 0.04 × 10²¹ V/m² where it is small.", "Where the asymmetry is near 1, Vzz's sign and axis say little."]}, "run_times": {"this_property": ["r²SCAN single point with electric field gradients, 2 runs (6 atoms, spin-polarised): 29 s (13×13×13 k-mesh) and 35 s (16×16×16 k-mesh) on 16 vCPUs (AMD EPYC).", "r²SCAN single point (6 atoms, 864 k-points, spin-polarised): 46 s on 4 vCPUs (AMD EPYC).", "Together these used 20 vCPU-minutes."]}}